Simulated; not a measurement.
{"step": "CCO* → C2* + O*", "face": "Rh(100)", "about": "Part of a network of reactions for the thermal atomic layer deposition of Rh on itself. The slab was cut from the crystal at rev-vdW-DF2's lattice (a = 3.811 Å), and is 7.6 Å thick, with its lowest 60% of atoms held. In rev-vdW-DF2 its surface energy is 14% above that of the lowest face that was tried, (111). In rev-vdW-DF2's tests of this slab with Cl, CO and an adatom, a finer k-mesh than the energies' moved an energy of adsorption by up to 0.01 eV (0.6%), a wider cell (where the site was the same) by 0.007 eV (0.4%), and more held layers by 0.02 eV (1.1%), where the percentages are of those energies' mean size.", "method": "Plane-wave PAW DFT in our DFT code. rev-vdW-DF2 made the structures and vibrations, from starts that learned potentials proposed, and r²SCAN+rVV10, optB88-vdW and RPBE are single points on those structures. optB88-vdW is close kin to rev-vdW-DF2, so their agreement shows little, and RPBE has no dispersion, so it binds large fragments too weakly. A star marks what is adsorbed. Each fragment is alone in its cell on a clean face, where a film that grows is crowded and rough. Energies are electronic, with no zero-point energy unless they say so. The slab is Rh80, with its lowest 48 atoms held, in a cell of 1.16 nm² by 25 Å, with a dipole correction. Its k-mesh is 2×2 shifted for structures and 3×3 for energies, which are extrapolated from a Gaussian smearing of 0.2 eV. Each energy had a search for lower electronic states. rev-vdW-DF2's also tested for a magnet, and the other methods have spin only where it found one. Wavenumbers are with the slab held still, so by the reduced mass the stretch of a bond to one of its atoms is too low, by up to about half where that atom is much the lighter. Reactants and products are each at their lowest found, and apart, from runs that aren't among those timed here. Atoms count as bonded within 1.22 times the sum of their covalent radii plus 0.1 Å, and hollows of different stacking aren't told apart.", "search": "The learned potential PET-MAD began 18 scans and 40 guesses with the bonds half made, and refined the lowest, which it also tried at 24 other places. Another learned potential climbed from 32 copies of the lowest tops. DFT tried 1 of the lowest paths, and a lower one may exist. Moves between sites and conformers are taken to be faster than the step. One calculator jumped between all these structures, which is the likely cause of any warning on its trajectory's energy.", "known_errors": ["Against 15 barriers of small molecules on Ru, Rh, Ir and NiAl, derived from measurements (three are those of functionals that match molecular beams, one of them RPBE), the mean absolute error was 0.41 eV (46% of the mean size) in rev-vdW-DF2, 0.50 (55%) in r²SCAN+rVV10, 0.35 (39%) in optB88-vdW and 0.16 (18%) in RPBE. On average rev-vdW-DF2 put the 7 from the gas 0.56 eV (77%) too low, the 5 splittings on the surface 0.29 eV (31%) too low and the 3 recombinations 0.28 eV (22%) too high. In rev-vdW-DF2, 29 differences between them of over 0.2 eV (0.87 on average) were 58% off, and 86% had the right sign. So rev-vdW-DF2 missed our pass mark (0.2 eV and 25%, with differences under 50% off and 85% right in sign). RPBE met it. Trends between faces are barely tested. No measured case had a halogen, a precursor or a large ligand, or was on Mo or a silicide.", "No measured case had B, Si, P, a bare cluster or a C–C scission, and the error in an energy of formation grows with each atom.", "A random 162 steps were searched again on PET-MAD alone, about three times as hard and from another seed. In rev-vdW-DF2 its top was over 0.1 eV lower (about 14% of a typical barrier) in 24, and that much higher in 11. Only 10 of the lower ones were converged saddles that lead to the products, and those were at most 0.5 eV lower.", "As a test of the program alone, VASP made r²SCAN+rVV10 single points on the same structures for 1099 steps of smaller fragments without spin. Its barriers differed from our DFT code's by a mean 0.004 eV (0.6% of their mean size), and by at most 0.03."], "outcome": "The top is a saddle that was converged on DFT's forces, with a negative curvature along its mode. DFT relaxations from its two sides gave the structures before and after it. Those could stop at 0.05 eV/Å, so either may be a shelf and no true minimum.", "top_above_the_reactants_eV": {"rev-vdW-DF2": 2.53, "r²SCAN+rVV10": 2.53, "optB88-vdW": 2.55, "RPBE": 2.82, "range": "0.29 eV, 11% of their mean size (0.02 eV without RPBE)"}, "reaction_energy_eV": {"rev-vdW-DF2": 1.03, "r²SCAN+rVV10": 0.8, "optB88-vdW": 1.02, "RPBE": 1.4, "range": "0.60 eV, 56% of their mean size (0.23 eV without RPBE)", "signs": "agree"}, "rates": {"about": "By transition-state theory, at kT/h over the highest in free energy of the top and the two sides, with no tunnelling, diffusion or count of equivalent paths. Where two fragments meet, a constant is per site, and is to be multiplied by both coverages. The adsorbate's atoms vibrate harmonically on a rigid slab, with imaginary modes and those under 50 cm⁻¹ raised to that, which understates the entropy of what is loosely bound.", "°C": [200, 300, 400], "forward": {"rev-vdW-DF2_zero_point_change_to_the_top_eV": -0.1, "rev-vdW-DF2_prefactor_over_the_top_at_300_°C_per_s": "6.5e+11", "log10_rate_constant_per_s": {"rev-vdW-DF2": [-14.1, -9.5, -6.3], "r²SCAN+rVV10": [-14.1, -9.6, -6.4], "optB88-vdW": [-14.3, -9.7, -6.5], "RPBE": [-17.3, -12.2, -8.6], "range": [3.2, 2.7, 2.3], "range_without_RPBE": [0.2, 0.2, 0.2]}}, "backward": {"rev-vdW-DF2_zero_point_change_to_the_top_eV": -0.01, "rev-vdW-DF2_prefactor_over_the_top_at_300_°C_per_s": "1.6e+12", "log10_rate_constant_per_s": {"rev-vdW-DF2": [-3.6, -0.9, 1.1], "r²SCAN+rVV10": [-6.1, -2.9, -0.7], "optB88-vdW": [-3.9, -1.1, 0.8], "RPBE": [-2.9, -0.3, 1.6], "range": [3.2, 2.6, 2.3], "range_without_RPBE": [2.5, 2.0, 1.8]}}}, "in_rev-vdW-DF2": {"apart": {"CCO*": "C to 4 Rh", "C2*": "C to 3 Rh (×2)", "O*": "O to 4 Rh"}, "along_the_path": {"before": {"eV_against_the_top_on_the_structures_mesh": -2.44, "parting_C2–O3_Å": 1.18, "bonded": "C to 4 Rh; C to 1 Rh"}, "top": {"eV_against_the_top_on_the_structures_mesh": 0.0, "parting_C2–O3_Å": 1.9, "bonded": "C to 4 Rh; C to 2 Rh; O to 2 Rh"}, "after": {"eV_against_the_top_on_the_structures_mesh": -1.51, "parting_C2–O3_Å": 4.25, "bonded": "C to 3 Rh (×2); O to 3 Rh"}}, "at_the_top": {"bonds_to_the_slab_Å": {"C1–Rh(s)": [1.99, 2.09, 2.23, 2.52], "C2–Rh(s)": [1.92, 2.15], "O3–Rh(s)": [1.98, 2.02]}, "own_bonds_Å": {"C1–C2": 1.39}, "bader_charge_e": -1.08, "bader_charges_e": {"C1": -0.33, "C2": -0.1, "O3": -0.65}, "work_function_eV": {"clean": 5.37, "with_it": 5.62}, "d_band_centre_of_the_bonded_atoms_when_clean_eV": -1.7, "largest_move_of_a_slab_atom_Å": 0.19, "wavenumbers_cm-1": "447i 206 266 310 338 416 484 577 1130", "structure_Å": "C1 0.00 0.00 1.11; C2 -0.32 -1.31 1.43; O3 0.97 -2.70 1.55; Rh(s) -1.65 -1.61 0.07; Rh(s) -1.47 1.12 0.12; Rh(s) 1.32 -1.45 0.04; Rh(s) 1.23 1.22 0.11; Rh(s) 1.13 -4.16 0.16"}}, "run_times": ["a search for a fragment's poses with the learned potential PET-MAD (83 atoms): 995 s on 16 vCPUs (Intel Xeon).", "a search for a step's saddles with the learned potential PET-MAD (83 atoms): 2,084 s on 16 vCPUs (Intel Xeon).", "rev-vdW-DF2 search for a saddle and its ends in our DFT code, with the learned potential PET-MAD choosing the steps (83 atoms): 1,255 s on 16 vCPUs (AMD EPYC).", "rev-vdW-DF2 relaxation of a slab in our DFT code (80 atoms): 67 s on 16 vCPUs (Intel Xeon).", "rev-vdW-DF2 single point on a slab in our DFT code, with a search for lower electronic states, 3 runs (80 to 83 atoms): 36 to 1,533 s each on 16 vCPUs (AMD EPYC, Intel Xeon).", "r²SCAN+rVV10 single point on a slab in our DFT code, with a search for lower electronic states, 2 runs (80 to 83 atoms): 157 to 298 s each on 16 vCPUs (AMD EPYC).", "optB88-vdW single point on a slab in our DFT code, with a search for lower electronic states, 2 runs (80 to 83 atoms): 129 to 158 s each on 16 vCPUs (Intel Xeon).", "RPBE single point on a slab in our DFT code, with a search for lower electronic states, 2 runs (80 to 83 atoms): 153 to 163 s each on 16 vCPUs (Intel Xeon).", "searches for saddles and their ends with a learned potential, and not DFT (83 atoms): 14 s on one shared H100.", "rev-vdW-DF2 force constants of an adsorbate by finite differences in our DFT code (83 atoms): 2,207 s on 16 vCPUs (Intel Xeon)."]}